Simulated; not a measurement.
{"formula": "K3NdDy2Se6", "space_group": "C2/m", "property": "relaxed structure and formation energy", "method": {"name": "r²SCAN+rVV10", "program": "our DFT code"}, "notes": ["A learned potential took the relaxation's first steps, and DFT finished it. No distortion of lower symmetry was looked for, except any that an order of spins or orbitals brings, so the crystal may be unstable against one.", "The hull is built from a list of measured and predicted phases of these elements, in the same method. Most of those were relaxed by a learned potential and then loosely by DFT, which in a few left the potential's cell as it was.", "A label such as K1 counts that element's sites, in the structure's order.", "The formation energy is relative to bcc K, double hcp Nd, hcp Dy (taken without spin, though weak 5d moments would lower that metal by about 20 meV per atom in r²SCAN with 4f frozen) and trigonal Se.", "Our list of phases has no other structure of this formula, so none was compared.", "Nd and Dy are calculated as trivalent, with their 4f electrons held in the core, so those moments and levels are left out. Their PAW files are pslibrary's, regenerated with an added f projector that was set by agreement with VASP.", "Holding 4f in the core leaves false steps in formation energy from one lanthanide to the next. The energy above the hull mostly cancels these steps. A frozen 4f shell overstates the lanthanides' contraction. In our r²SCAN tests against measured cells, insulators' volumes were typically 2% too large with Pr or Nd and 1 to 2% too small with Dy to Tm, against 0.5% too large with Y, La or Lu.", "The gap in r²SCAN+rVV10 is usually too narrow, but the 4f levels that are left out, above all Pr's and Tb's, can really lie inside a wide gap, and make the real one narrower still."], "values": {"formation_energy_eV_per_atom": -2.048, "energy_above_hull_meV_per_atom": 3, "band_gap_eV": 2.2, "gap_is_direct": false, "least_direct_gap_eV": 2.66, "density_g_per_cm3": 5.05, "volume_Å3_per_atom": 29.08, "magnetic_order_without_4f_moments": "none", "dimensions_of_bonding": 3, "is_polar": false, "nearest_neighbours_Å": {"Dy–Se": 2.88, "Nd–Se": 2.95, "K–Se": 3.23}, "neighbours": {"K1": "6 Se (2 at 3.23 and 4 at 3.30 Å) [KSe₆ octahedron, angles 79 to 101°]", "K2": "6 Se (2 at 3.25, 2 at 3.29 and 2 at 3.30 Å) [KSe₆ octahedron, angles 79 to 101°]", "Nd": "6 Se (2 at 2.95 and 4 at 2.96 Å) [NdSe₆ octahedron, angles 86 to 94°]", "Dy": "6 Se at 2.88 Å [DySe₆ octahedron, angles 86 to 93°]", "Se1": "2 Dy at 2.88 Å, 1 Nd at 2.95 Å and 3 K (1 at 3.23 and 2 at 3.29 Å)", "Se2": "2 Dy at 2.88 Å, 1 Nd at 2.96 Å and 3 K (1 at 3.25 and 2 at 3.30 Å)"}, "lowest_mixture_of_other_formulas": [{"formula": "KDySe2", "space_group": "R-3m", "share_of_atoms": 0.667, "formation_energy_eV_per_atom": -2.059, "structure_is_by_analogy": true}, {"formula": "KNdSe2", "space_group": "R-3m", "share_of_atoms": 0.333, "formation_energy_eV_per_atom": -2.036, "structure_is_by_analogy": true}], "energy_above_that_mixture_meV_per_atom": 3}, "structure": {"cell": {"a": 7.3, "b": 12.648, "c": 7.942, "beta": 107.86}, "sites": [["K", "2a", 0, 0, 0], ["K", "4g", 0, 0.3352, 0], ["Nd", "2d", 0, 0.5, 0.5], ["Dy", "4h", 0, 0.1669, 0.5], ["Se", "4i", 0.228, 0, 0.7093], ["Se", "8j", 0.2409, 0.3292, 0.7099]], "relaxed_in": "r²SCAN+rVV10", "before_relaxation": {"source": "a calculated one from the Alexandria database", "space_group": "C2/m", "cell": {"a": 7.377, "b": 12.778, "c": 8.075, "beta": 107.74}, "sites": [["K", "2a", 0, 0, 0], ["K", "4g", 0, 0.3346, 0], ["Nd", "2d", 0, 0.5, 0.5], ["Dy", "4h", 0, 0.1668, 0.5], ["Se", "4i", 0.2277, 0, 0.7069], ["Se", "8j", 0.2397, 0.3294, 0.707]]}}, "notes_on_the_results": {"notes": ["Through its 6 Se, Nd shares edges with 6 Dy. Through its 6 Se, Dy shares edges with 3 Nd and 3 Dy. That count leaves out K.", "No moments survive from a start with parallel spins.", "The band gap is indirect, from Γ to the zone-boundary point k = (0, 1, 0). The least direct gap lies at a point near k = (0, 0.85, 0). Here k is in the reciprocal axes of the conventional cell."], "on_the_method": {"known_error": "On compounds with a large volume per atom in our tests, it missed measured formation enthalpies by 0.06 eV per atom and volumes by 1.7% on average. Its competing phases and elements may have used any of our builds. Put on one zero, their energies agreed within 0.13 meV per atom in nine of ten, but about one magnetic run in fifty ended in another state."}}, "run_times": {"relaxation_and_ground_state": ["The learned potential PET-OMat, first guess at the structure, which DFT may not use (12 atoms): 6 s on 4 vCPUs (Intel Xeon).", "Our DFT code, r²SCAN+rVV10 single point (12 atoms, 24 k-points, spin-polarised): 45 s on 4 vCPUs (Intel Xeon).", "Our DFT code, r²SCAN+rVV10 single point (12 atoms, 108 k-points): 10 s on 16 vCPUs (Intel Xeon).", "Our DFT code, r²SCAN+rVV10 relaxation (12 atoms, 24 k-points, 5 steps): 10 s on 16 vCPUs (Intel Xeon).", "Our DFT code, r²SCAN+rVV10 single point with band energies, 2 runs (12 atoms, 30 k-points): 7 s (bands at 47 k-points) and 13 s (bands at 69 k-points) on 16 vCPUs (Intel Xeon).", "Our DFT code, r²SCAN+rVV10 single point with band energies (12 atoms, 30 k-points, bands at 23 k-points): 32 s on 4 vCPUs (Intel Xeon).", "Together these used 16 vCPU-minutes."]}}